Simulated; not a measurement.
{"formula": "Rb3Sm3ZrSe8", "space_group": "R-3m", "property": "refractive index and optical absorption", "method": {"name": "r²SCAN+rVV10 by independent particles, moved to HSE06's gap, without excitons, local fields, phonons or spin–orbit coupling", "program": "our DFT code", "known_error": "We have no test with 4f electrons held in the core, and in our tests on 54 other crystals with direct gaps over 1.2 eV, it missed the refractive index measured below the gap by 3% on average."}, "notes": ["The 4f electrons of Sm are held in the core, so every transition from or to them is missing, and the real crystal can absorb light below these onsets.", "The onsets share the error of HSE06's gap. In our tests on six semiconductors with 4f electrons in the core, HSE06's gap was narrower than the measured one, mostly an edge of absorption, by 0.35 eV on average and by up to 0.6.", "The remaining notes are on the crystal's structure and ground state.", "Sm is calculated as trivalent, with its 4f electrons held in the core, so their moment and levels are left out. Its PAW file is pslibrary's, regenerated with an added f projector that was set by agreement with VASP.", "Sm's empty 4f level may really lie below the conduction band, and narrow the gap.", "The gap in r²SCAN+rVV10 is typically 20 to 30% too narrow, by our tests."], "structure": {"cell": {"a": 8.332, "c": 24.143}, "sites": [["Rb", "9d", 0.5, 0, 0.5], ["Sm", "9e", 0.5, 0, 0], ["Zr", "3a", 0, 0, 0], ["Se", "6c", 0, 0, 0.2662], ["Se", "18h", 0.1568, 0.8432, 0.064]], "relaxed_in": "r²SCAN+rVV10", "starting_structure": "a calculated one from the Alexandria database"}, "values": {"refractive_index_at_long_wavelengths": 2.35, "electronic_permittivity": 5.53, "refractive_index_at_589_nm": 2.59, "refractive_index_at_589_nm_by_polarisation": {"across c": 2.69, "along c": 2.38}, "birefringence_at_long_wavelengths": 0.192, "birefringence_at_589_nm": 0.316, "abbe_number": null, "onset_of_direct_absorption_at_1_per_μm_eV": 2.46, "onset_above_band_gap_eV": 0.28, "onset_of_direct_absorption_at_10_per_μm_eV": 3.0, "direct_absorption_at_589_nm_per_μm": 0, "efficiency_of_an_ideal_solar_cell_0.5_μm_thick_by_direct_absorption_percent": 12.2}, "ground_state": {"method": "r²SCAN+rVV10", "program": "our DFT code", "energy_above_hull_meV_per_atom": 13, "magnetic_order_without_4f_moments": "none"}, "notes_on_the_results": {"notes": ["Every transition is moved up by 0.47 eV, which makes the least direct gap 2.17 eV, as in HSE06. That is also its band gap.", "The transition across r²SCAN+rVV10's least direct gap, at Γ, is weak: its Kane energy 2|p|²/m is 0.04 eV, as a mean over polarisations (0.06 across c and 0.00 along c). That is summed over the 2 transitions within about 0.03 eV of the lowest. The first transition at that point whose mean Kane energy is 1 eV or more lies 0.73 eV higher.", "Some polarisation reaches 1 per μm at 2.42 eV, and at 2.82 eV all of them do, a spread of 0.40 eV. By axis, it is first reached at 2.42 eV across c and 2.82 eV along c.", "Up to 9 eV, the mean ε₂, smoothed by 0.1 eV, has peaks of 6.8 at 3.4 eV, 4.9 at 4.5 eV and 7.9 at 6.5 eV.", "The mean index rises by 0.2950 from 656 to 486 nm, for an Abbe number of 5.4, which doesn't count, since the crystal absorbs at or near those wavelengths.", "Sunlight (AM1.5G) offers 11.1 mA/cm² above the band gap of 2.17 eV, of which a film 500 nm thick on a mirror, with no reflection at its front, absorbs 7.1. With only the radiative loss of a perfect absorber with that gap, a film's efficiency would be 12.2%."]}, "run_times": {"this_property": ["Our DFT code, HSE06 single point with band energies (15 atoms, 25 k-points, bands at 3 k-points): 2.6 min on 16 vCPUs (Intel Xeon).", "Our DFT code, r²SCAN+rVV10 single point with independent-particle optics (15 atoms, 50 k-points, 204 bands, k·p interpolation between the k-points): 2.7 min on 4 vCPUs (Intel Xeon).", "Our DFT code, r²SCAN+rVV10 single point with independent-particle optics (15 atoms, 50 k-points, 1 k-point for the optics, 50 empty bands): 83 s on 4 vCPUs (Intel Xeon).", "Together these used 58 vCPU-minutes."]}}